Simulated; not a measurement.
{"formula": "Na3CrZr2S6", "space_group": "C2/m", "property": "orbital make-up of the electronic states", "method": {"name": "r²SCAN, with Löwdin's projections of the states", "program": "our DFT code", "known_error": "In our tests on 61 crystals, our DFT code and VASP agreed within 0.05 eV on a centre and 1 point on a share nine times in ten, but another choice of orbitals often changes a share by 10 to 60% of itself, and typically moves a centre by 0.1 eV, or by 0.3 for an early metal's d and 0.7 for a metal's p."}, "notes": ["Our DFT code projects the states on free atoms' orbitals, made orthogonal by Löwdin's method, and our own script averages over energy, so counts and shares are approximate.", "A shell's centre is the mean energy of the middle 80% of its filled states, over all its element's atoms, and its marks are the means around their 10% and 90% points. Its count includes its share of the bonds, so a formally empty shell has one too.", "Energies are from the Fermi level, and states are counted down to −17 eV. A shell may have gaps between its marks, so its centre is a mean and needn't be a level. Weight in a distant band can pull a mark far out, and the centre too.", "Densities of states are of both spins, and are converged to about 5%, except beside narrow peaks and in dips. Those at the Fermi level are averaged over about 0.1 eV, so beside a steep edge they take in its tail.", "The rest of the states lies in shells that aren't named, such as most elements' outer s, or in no orbital, as between the atoms. Most metals' empty p shells aren't projected on, so their neighbours' counts and shares take in part of that weight.", "The remaining notes are on the crystal's structure and ground state.", "Without a U, r²SCAN can turn an insulating sulfide or selenide with moments into a metal, as r²SCAN did GaV₄S₈ in our tests, though most such metals had no gap in HSE06 either.", "r²SCAN can give a metal moments that are too large, or that the real one lacks, and can choose the wrong order.", "r²SCAN puts the magnetic metals Cr, Fe and Co too low in energy beside many of their compounds, so this crystal's energy above the hull may be too high."], "caution": "The crystal's structure or ground state is in some doubt; see the notes after the results.", "values": {"filled_shells": {"Cr 3d": {"electrons_per_atom": 4.7, "centre_eV": -2.64, "lower_mark_eV": -5.2, "upper_mark_eV": -0.8}, "Zr 4d": {"electrons_per_atom": 2.7, "centre_eV": null, "lower_mark_eV": null, "upper_mark_eV": -0.5}, "S 3p": {"electrons_per_atom": 4.9, "centre_eV": -4.35, "lower_mark_eV": -5.8, "upper_mark_eV": -2.9}}, "states_at_the_fermi_level_per_eV_per_atom": 0.27, "mean_states_per_eV_per_atom_in_ranges_from_the_fermi_level": {"−1.5 to 0 eV": 0.11, "−0.3 to 0 eV": 0.21, "0 to 0.3 eV": 0.63, "0 to 1.5 eV": 0.49}, "shares_at_the_fermi_level_percent": {"Zr 4d": 71, "S 3p": 14, "Cr 3d": 7, "the rest": 8}, "states_at_the_fermi_level_per_eV_per_atom_of_its_element": {"Cr 3d": 0.22, "Zr 4d": 1.17, "S 3p": 0.076}}, "structure": {"cell": {"a": 6.389, "b": 11.157, "c": 6.952, "beta": 107.23}, "sites": [["Na", "2a", 0, 0, 0], ["Na", "4g", 0, 0.3355, 0], ["Cr", "2d", 0, 0.5, 0.5], ["Zr", "4h", 0, 0.1718, 0.5], ["S", "4i", 0.247, 0, 0.7104], ["S", "8j", 0.2434, 0.334, 0.7244]], "relaxed_in": "r²SCAN", "starting_structure": "a calculated one from the Alexandria database"}, "ground_state": {"method": "r²SCAN", "program": "our DFT code", "energy_above_hull_meV_per_atom": 35, "magnetic_order": "ferromagnetic", "kind_of_order_is_decided_in_this_method": false}, "notes_on_the_results": {"notes": ["Part of Zr 4d lies far down, among the s bands, which pull its lower mark down to −11.0 eV, and can pull its centre too, which comes out at −4.63 eV, so neither is given as a value.", "Within 1.5 eV of the Fermi level the density of states, per eV and atom and averaged over about 0.1 eV, is highest (0.79) at +0.25 eV. It stays above half of that from +0.08 to +0.88 eV. Unaveraged, it is under 0.002, as in a gap or a very light band, from about −1.48 to −0.63 eV.", "The remaining notes are on the crystal's structure and ground state.", "The magnetic order is undecided, since the lowest states are too close to rank with confidence."]}, "run_times": {"this_property": ["Our DFT code, r²SCAN single point with density of states (12 atoms, 294 k-points, 1,440-point k-mesh for the density of states, spin-polarised): 2.6 min on 16 vCPUs (Intel Xeon)."]}}